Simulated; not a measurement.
{"material": "amorphous SiO₂/largely crystalline HfO₂ with an oxide layer of 75% Nb and 25% Sc", "family": "dipole layers between amorphous silica and largely crystalline hafnia", "design": {"dopant": "Sc", "codopant": "Nb", "share": 75}, "added_cations_1e14_per_cm2": {"Nb": 5.44, "Sc": 1.81}, "method": "Learned potentials made this structure. NEP89 quenched the two films, and PET-MAD relaxed them, and then, with every mass set to 25 u, melted the middle of the stack at 5000 K, held it at 3200 K for 4.5 ps, cooled it to 1400 K in 9 ps and then to 100 K, and relaxed it. r²SCAN at 500 eV (PAW, Γ point, dipole correction) then relaxed it for up to 12 steps, towards 0.12 eV/Å. Atoms tagged 0 stayed where the potentials put them, and those tagged 2 moved as one body. The undoped stacks' and crystalline oxides' values were calculated beforehand in the DFT code, with the same PAW files. A threshold shift is the vacuum step of a blank, which is the same stack with a layer of HfO₂, less this stack's.", "check_against_measurements": "This method missed its check: for six elements, differences between mean shifts were 0.32 V off, where 0.25 was allowed and predicting no change gives 0.44. That supports a large change's direction, and not its size. The other quantities are unchecked. No measured shift was compared for Nb. Measured with Sc alone, in other stacks: −0.05 V for a whole film of its oxide, with fixed charge taken out (Adachi et al., ECS Transactions 11(4), 157, 2007).", "limits": "There is no silicon channel, gate metal or fixed charge, and the layer was put at the interface by hand. The potentials have no explicit long-range electrostatics. PET-MAD's energies favour large dipoles more than r²SCAN's do, so it probably exaggerates differences between layers. The slab's free faces can set its gap. The melt's height is fixed by an assumed volume for each oxide, which the added thickness mostly repeats.", "note": "This is one small glass. Its step scatters from glass to glass by 0.6 to 1.2 V, depending on the layer, so only the mean of many is a prediction. A state's shares are as the DFT code divides it among the atoms, and another division would give other shares.", "zero_of_the_shifts": "The blank only adds HfO₂ to HfO₂, which should shift nothing, yet its vacuum step lies 0.26 ± 0.05 V from that of the stack with no layer, for an unknown cause. So the zero of these shifts is unsure by about that much, and those from the blank were mostly more negative than the measured ones. This layer's mean shift is negative from the blank and positive from the stack with no layer, so the calculation doesn't show which way it moves a threshold.", "threshold_shift_of_all_cells_V": {"mean": -0.205, "standard_error": 0.066, "cells": 126, "mean_from_the_stack_with_no_layer": 0.056}, "r2SCAN": {"vacuum_step_hafnia_less_silica_eV": -1.22, "slab_gap_eV": 3.38, "highest_filled_state_shares": {"O": 0.93, "Si": 0.0, "Hf": 0.06, "Nb": 0.0, "Sc": 0.0}, "lowest_empty_state_shares": {"O": 0.33, "Si": 0.0, "Hf": 0.07, "Nb": 0.58, "Sc": 0.02}, "threshold_shift_V": -0.203, "largest_force_left_eV_per_angstrom": 0.072, "dopants": {"Nb": {"effective_coordination_number": 4.46, "oxygen_bond_angstrom": 1.914, "share_of_its_oxygens_on_Si": 0.16, "share_of_its_oxygens_on_Hf": 0.6}, "Sc": {"effective_coordination_number": 4.39, "oxygen_bond_angstrom": 2.036, "share_of_its_oxygens_on_Si": 0.3, "share_of_its_oxygens_on_Hf": 0.3}}, "Si_O_Si_bridges": 44, "oxygens_on_one_Si": 8, "O_O_bonds": 0}, "structure_from_the_learned_potentials": {"cell_angstrom": [10.5, 10.5, 30.0], "elements": "O O Si O O O O O O Si Si O Si Si Si O O O Si O O O Si O O O Si Si O O Si O O O Si O Si O O Si O O O O O Si O Si O Si Si O O Si Si Si O O O O O Si O O O O Si Si O O O O Hf Hf O Hf O O Hf O Hf O O Hf Hf O Hf O Hf O O O O O O Hf O O O O O Hf O Hf O O Hf Hf O O Hf O O O O O O O O O Hf O O O O Hf O O Hf Hf Hf O O Hf O Hf Hf O O O O O Hf O Nb O Nb O Nb O O O O O Sc Nb O O Nb O O O O O O Sc O Nb O O", "tags": "10000100011111010100010000011110100100011101110110011100100100010010101011121212111122212122221111112211112121212221212212112212111122222222112211111111111111111111111111", "positions_angstrom": [[5.274, 4.255, 10.413], [2.27, 1.735, 8.643], [4.449, 5.534, 6.445], [8.019, 7.15, 5.452], [8.524, 3.012, 6.677], [0.566, 7.135, 10.719], [5.318, 6.712, 5.704], [0.569, 9.319, 8.892], [6.514, 10.289, 7.943], [3.17, 0.843, 9.693], [0.985, 8.096, 11.962], [6.009, 9.271, 10.175], [9.767, 1.007, 13.982], [0.924, 0.771, 11.575], [6.81, 8.898, 8.76], [0.763, 9.665, 11.579], [5.598, 1.404, 6.08], [8.348, 8.976, 9.354], [6.651, 0.181, 6.344], [6.735, 7.722, 7.65], [9.37, 0.597, 8.096], [7.783, 1.871, 17.056], [8.494, 4.187, 7.79], [1.124, 5.967, 8.568], [9.398, 8.479, 7.143], [2.342, 7.92, 7.421], [1.857, 1.486, 7.055], [10.001, 3.195, 10.319], [4.736, 1.098, 9.978], [5.911, 4.244, 15.88], [7.662, 2.464, 12.131], [7.057, 4.287, 8.49], [2.662, 5.604, 10.929], [2.818, 5.676, 6.351], [5.484, 4.293, 8.834], [5.91, 1.663, 14.5], [4.62, 2.615, 6.577], [8.17, 0.663, 5.908], [8.886, 5.684, 7.373], [1.828, 5.653, 15.288], [2.576, 7.736, 12.339], [4.644, 5.619, 12.529], [1.88, 10.378, 6.823], [2.407, 5.565, 13.757], [8.689, 3.293, 11.239], [1.215, 5.756, 10.186], [4.791, 5.529, 8.04], [3.084, 6.165, 12.419], [4.997, 0.101, 12.352], [1.972, 9.331, 8.056], [1.638, 6.504, 7.101], [5.042, 2.323, 17.495], [8.454, 2.0, 13.531], [5.144, 4.147, 12.021], [9.27, 1.555, 6.773], [6.573, 7.714, 6.03], [0.51, 4.388, 10.702], [0.367, 1.914, 6.496], [4.869, 4.063, 5.845], [7.039, 1.206, 11.287], [4.868, 2.918, 8.179], [9.285, 6.987, 6.491], [3.149, 9.836, 9.048], [6.596, 3.618, 12.616], [9.59, 3.572, 8.818], [6.321, 9.27, 5.558], [5.75, 0.234, 10.91], [9.541, 9.507, 8.399], [2.472, 1.015, 11.155], [3.066, 2.214, 6.258], [0.051, 1.669, 10.524], [0.346, 6.641, 6.1], [4.571, 4.333, 20.486], [8.49, 4.139, 20.408], [1.458, 5.632, 18.862], [3.02, 0.644, 23.01], [6.632, 8.277, 20.677], [8.27, 9.736, 22.532], [4.946, 9.512, 20.442], [6.519, 7.331, 24.545], [10.416, 7.044, 19.255], [9.906, 0.409, 20.956], [7.817, 5.149, 18.69], [6.526, 1.472, 18.737], [10.02, 5.892, 23.022], [3.016, 4.518, 24.495], [8.273, 3.227, 24.118], [1.025, 7.0, 15.556], [4.771, 8.479, 24.116], [4.692, 5.334, 18.693], [1.271, 7.008, 22.729], [4.768, 1.762, 22.725], [4.77, 7.01, 22.727], [3.018, 9.768, 24.478], [9.129, 9.688, 16.386], [8.337, 9.496, 20.418], [10.08, 8.418, 20.73], [6.568, 0.296, 20.831], [7.857, 10.336, 18.532], [0.032, 10.26, 18.581], [10.018, 7.33, 24.544], [3.02, 5.891, 23.022], [2.965, 0.167, 20.608], [1.319, 4.352, 20.424], [3.381, 8.201, 16.941], [10.027, 5.762, 20.776], [6.519, 5.894, 23.019], [3.496, 1.715, 18.959], [10.024, 2.077, 24.538], [9.4, 9.987, 13.843], [8.27, 8.482, 24.116], [6.445, 5.368, 20.866], [8.275, 4.486, 22.539], [1.274, 1.762, 22.72], [1.265, 9.733, 22.531], [4.902, 0.117, 18.812], [6.522, 9.774, 24.488], [4.556, 7.776, 19.423], [4.775, 9.734, 22.532], [10.025, 4.52, 24.496], [1.008, 9.834, 20.317], [3.02, 2.074, 24.545], [5.162, 2.531, 19.932], [0.989, 4.314, 15.553], [4.766, 4.484, 22.539], [4.769, 3.227, 24.12], [4.151, 2.946, 12.508], [6.52, 4.52, 24.49], [10.117, 8.354, 14.929], [3.121, 6.758, 18.338], [6.426, 6.742, 19.322], [3.043, 5.632, 20.945], [8.268, 7.01, 22.727], [10.022, 0.642, 23.012], [6.52, 2.08, 24.541], [1.27, 8.477, 24.116], [6.52, 0.645, 23.013], [3.022, 7.328, 24.548], [10.019, 9.772, 24.487], [8.271, 1.761, 22.725], [8.357, 7.871, 18.92], [2.506, 0.66, 17.434], [1.273, 3.226, 24.118], [1.27, 4.482, 22.536], [8.264, 5.777, 16.838], [1.126, 9.585, 15.597], [9.5, 0.879, 17.434], [2.819, 3.046, 20.411], [4.401, 1.388, 13.644], [0.058, 2.302, 17.82], [1.677, 8.134, 19.223], [10.228, 3.252, 20.408], [9.894, 6.211, 17.47], [8.39, 7.435, 15.672], [7.326, 2.891, 15.391], [2.788, 9.782, 16.223], [8.563, 4.418, 15.683], [0.016, 7.674, 13.146], [4.219, 3.8, 16.52], [3.405, 2.779, 15.209], [3.506, 0.052, 14.65], [7.782, 2.501, 19.786], [2.719, 3.237, 17.784], [3.142, 5.568, 16.396], [0.568, 1.38, 13.045], [1.355, 2.632, 16.319], [10.144, 1.501, 15.502], [7.529, 8.797, 17.021], [6.597, 6.997, 17.291], [6.174, 9.637, 16.371]]}, "structure_after_r2SCAN": {"cell_angstrom": [10.5, 10.5, 30.0], "elements": "O O Si O O O O O O Si Si O Si Si Si O O O Si O O O Si O O O Si Si O O Si O O O Si O Si O O Si O O O O O Si O Si O Si Si O O Si Si Si O O O O O Si O O O O Si Si O O O O Hf Hf O Hf O O Hf O Hf O O Hf Hf O Hf O Hf O O O O O O Hf O O O O O Hf O Hf O O Hf Hf O O Hf O O O O O O O O O Hf O O O O Hf O O Hf Hf Hf O O Hf O Hf Hf O O O O O Hf O Nb O Nb O Nb O O O O O Sc Nb O O Nb O O O O O O Sc O Nb O O", "tags": "10000100011111010100010000011110100100011101110110011100100100010010101011121212111122212122221111112211112121212221212212112212111122222222112211111111111111111111111111", "positions_angstrom": [[5.238, 4.312, 10.407], [2.27, 1.735, 8.643], [4.449, 5.534, 6.445], [8.019, 7.15, 5.452], [8.524, 3.012, 6.677], [0.455, 7.096, 10.679], [5.318, 6.712, 5.704], [0.569, 9.319, 8.892], [6.514, 10.289, 7.943], [3.106, 0.827, 9.722], [0.817, 8.045, 11.945], [5.974, 9.261, 10.148], [9.466, 0.842, 13.902], [0.785, 0.707, 11.568], [6.81, 8.898, 8.76], [0.612, 9.61, 11.546], [5.598, 1.404, 6.08], [8.345, 8.984, 9.354], [6.651, 0.181, 6.344], [6.735, 7.722, 7.65], [9.37, 0.597, 8.096], [7.371, 1.757, 16.949], [8.494, 4.187, 7.79], [1.124, 5.967, 8.568], [9.398, 8.479, 7.143], [2.342, 7.92, 7.421], [1.857, 1.486, 7.055], [9.931, 3.191, 10.338], [4.662, 1.114, 9.984], [5.672, 4.231, 16.06], [7.528, 2.461, 12.082], [7.057, 4.287, 8.49], [2.596, 5.607, 10.893], [2.818, 5.676, 6.351], [5.484, 4.293, 8.834], [5.608, 1.6, 14.441], [4.62, 2.615, 6.577], [8.17, 0.663, 5.908], [8.886, 5.684, 7.373], [1.405, 5.504, 15.134], [2.404, 7.706, 12.355], [4.472, 5.567, 12.586], [1.88, 10.378, 6.823], [2.107, 5.513, 13.652], [8.595, 3.292, 11.231], [1.144, 5.734, 10.173], [4.791, 5.529, 8.04], [2.921, 6.132, 12.413], [4.908, 0.068, 12.297], [1.972, 9.331, 8.056], [1.638, 6.504, 7.101], [4.577, 2.114, 17.287], [8.23, 1.915, 13.475], [4.997, 4.13, 11.994], [9.27, 1.555, 6.773], [6.573, 7.714, 6.03], [0.448, 4.374, 10.725], [0.367, 1.914, 6.496], [4.869, 4.063, 5.845], [6.96, 1.212, 11.2], [4.868, 2.918, 8.179], [9.285, 6.987, 6.491], [3.149, 9.836, 9.048], [6.44, 3.578, 12.603], [9.59, 3.572, 8.818], [6.321, 9.27, 5.558], [5.684, 0.217, 10.879], [9.541, 9.507, 8.399], [2.358, 0.945, 11.182], [3.066, 2.214, 6.258], [-0.026, 1.663, 10.52], [0.346, 6.641, 6.1], [3.897, 4.117, 20.297], [7.789, 3.995, 20.221], [0.78, 5.398, 18.663], [2.336, 0.4, 22.838], [5.944, 8.049, 20.496], [7.586, 9.492, 22.359], [4.272, 9.289, 20.268], [5.835, 7.087, 24.372], [9.754, 6.793, 19.056], [9.251, 0.153, 20.786], [7.215, 5.06, 18.502], [5.956, 1.216, 18.536], [9.336, 5.648, 22.849], [2.332, 4.274, 24.323], [7.589, 2.983, 23.946], [0.539, 6.801, 15.491], [4.087, 8.235, 23.943], [4.088, 5.144, 18.509], [0.587, 6.764, 22.557], [4.085, 1.519, 22.552], [4.086, 6.766, 22.554], [2.334, 9.524, 24.306], [8.806, 9.473, 16.365], [7.671, 9.284, 20.286], [9.419, 8.194, 20.495], [5.903, 0.072, 20.638], [7.52, 10.269, 18.453], [-0.228, 10.306, 18.435], [9.334, 7.086, 24.372], [2.336, 5.647, 22.849], [2.335, -0.072, 20.456], [0.621, 4.105, 20.238], [2.821, 8.107, 16.808], [9.367, 5.554, 20.612], [5.835, 5.65, 22.846], [2.887, 1.496, 18.782], [9.34, 1.834, 24.366], [8.995, 9.853, 13.747], [7.586, 8.238, 23.944], [5.76, 5.17, 20.679], [7.591, 4.242, 22.366], [0.59, 1.518, 22.547], [0.582, 9.49, 22.359], [4.255, -0.093, 18.64], [5.838, 9.53, 24.315], [3.859, 7.564, 19.257], [4.091, 9.491, 22.36], [9.341, 4.276, 24.323], [0.385, 9.584, 20.176], [2.336, 1.83, 24.372], [4.486, 2.314, 19.721], [0.588, 4.136, 15.262], [4.082, 4.24, 22.367], [4.085, 2.983, 23.947], [3.986, 2.916, 12.373], [5.836, 4.277, 24.317], [9.662, 8.175, 14.816], [2.452, 6.591, 18.133], [5.755, 6.552, 19.1], [2.357, 5.386, 20.763], [7.585, 6.767, 22.555], [9.338, 0.399, 22.839], [5.836, 1.836, 24.368], [0.586, 8.234, 23.944], [5.836, 0.401, 22.84], [2.338, 7.084, 24.375], [9.335, 9.528, 24.314], [7.587, 1.518, 22.552], [7.667, 7.773, 18.752], [2.011, 0.64, 17.053], [0.589, 2.982, 23.945], [0.586, 4.238, 22.364], [7.55, 5.646, 16.537], [0.77, 9.41, 15.261], [9.104, 0.802, 17.336], [2.121, 2.802, 20.198], [4.141, 1.337, 13.517], [-0.408, 2.299, 17.665], [0.998, 7.904, 19.013], [9.503, 3.053, 20.258], [9.155, 6.168, 17.241], [7.792, 7.348, 15.419], [6.997, 2.8, 15.306], [2.378, 9.678, 15.965], [8.138, 4.398, 15.349], [-0.227, 7.607, 13.056], [3.863, 3.696, 16.462], [3.156, 2.781, 15.029], [3.199, -0.025, 14.438], [7.013, 2.389, 19.639], [2.316, 3.14, 17.612], [2.67, 5.433, 16.267], [0.322, 1.23, 13.042], [0.95, 2.521, 16.176], [9.804, 1.297, 15.437], [7.121, 8.66, 16.92], [5.989, 6.93, 17.076], [5.809, 9.701, 16.463]]}, "run_times": ["melt and quench of 2 cells with the learned potential PET-MAD, 64 runs (170 atoms): 2,147 to 6,907 s each on 4 vCPUs (AMD EPYC, Intel Xeon).", "r²SCAN relaxation, 126 runs (170 atoms): 148 to 974 s each on 16 vCPUs (AMD EPYC, Intel Xeon).", "HSE06 single point, 4 runs (170 atoms): 543 to 800 s each on 16 vCPUs (AMD EPYC, Intel Xeon)."]}